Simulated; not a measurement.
{"formula": "KHoS2", "space_group": "R-3m", "property": "electric field gradients and quadrupole couplings", "method": {"name": "r²SCAN+rVV10", "program": "our DFT code", "known_error": "In our tests on 74 crystals, 83 quadrupole couplings of various elements lay typically 10% from the measured ones, and within 25% four times in five, though small ones can be far off."}, "notes": ["The gradients are for atoms at rest. Vzz is the tensor's principal value of largest size. A coupling is the size of eQVzz/h, for the isotope's tabulated quadrupole moment Q (Stone, IAEA, INDC(NDS)-0833, 2021).", "Any hyperfine field from the 4f moments of Ho is left out.", "The remaining notes are on the crystal's structure and ground state.", "Ho is calculated as trivalent, with its 4f electrons held in the core, so their moment and levels are left out. Its PAW file is pslibrary's, regenerated with an added f projector that was set by agreement with VASP.", "The gap in r²SCAN+rVV10 is usually too narrow, but the 4f levels that are left out, above all Pr's and Tb's, can really lie inside a wide gap, and make the real one narrower still."], "caution": "The crystal's structure or ground state is in some doubt; see the notes after the results.", "structure": {"cell": {"a": 3.996, "c": 21.785}, "sites": [["K", "3a", 0, 0, 0], ["Ho", "3b", 0, 0, 0.5], ["S", "6c", 0, 0, 0.2344]], "relaxed_in": "r²SCAN+rVV10", "starting_structure": "a measured one from the Crystallography Open Database"}, "values": {"sites": {"K": {"Vzz_1e21_V_per_m2": -1.95, "asymmetry": 0.0, "Vzz_axis": "along c", "isotope": "39K", "quadrupole_coupling_size_MHz": 2.85, "highest_NQR_line_MHz": 1.42}, "Ho": {"Vzz_1e21_V_per_m2": null}, "S": {"Vzz_1e21_V_per_m2": -0.076, "asymmetry": 0.0, "isotope": "33S", "quadrupole_coupling_size_MHz": 0.127, "highest_NQR_line_MHz": 0.063}}}, "ground_state": {"method": "r²SCAN+rVV10", "program": "our DFT code", "energy_above_hull_meV_per_atom": 0, "magnetic_order_without_4f_moments": "none"}, "notes_on_the_results": {"notes": ["In 10²¹ V/m², Vzz comes out as +3.89 (asymmetry 0.00) at Ho. That isn't given as a value, since the 4f electrons are frozen as a round shell, which leaves out their own gradient.", "The remaining notes are on the crystal's structure and ground state.", "Learned potentials relaxed some other structures of this formula and put them higher, and DFT didn't calculate them, so one may still be lower."]}, "run_times": {"this_property": ["Our DFT code, r²SCAN+rVV10 single point with electric field gradients (4 atoms, 400 k-points): 6 s on 4 vCPUs (AMD EPYC)."]}}